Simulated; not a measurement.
{"film": "Mo3Si", "face": "Mo₃Si(110)", "precursor": "MoBr4", "co_reactants": ["SiCl4", "H2"], "about": "A calculated cycle of thermal atomic layer deposition (ALD), in growth on one face of the film itself, so it says nothing of nucleation on another material. Its values are calculated, and use a measurement only where they say so. The precursor and the process may never have been tried, and volatility wasn't calculated. * marks an adsorbed species, (g) a gas and (s) a solid. Formulas show which atoms are joined, and no multiple bonds.", "caveat": "In rev-vdW-DF2's tests of this slab with Cl, CO and an adatom, a finer k-mesh than the energies' moved an energy of adsorption by up to 0.008 eV (0.5%), a wider cell (where the site was the same) by 0.005 eV (0.3%), and more held layers by 0.05 eV (3.1%), where the percentages are of those energies' mean size.", "series": ["Thermal ALD on Mo₃Si(110) with SiCl4 and then H2, in which the metal's precursor changes", "Thermal ALD on Mo₃Si(110) from MoBr4, in which the co-reactant changes", "Thermal ALD from MoBr4 and SiCl4 and then H2, in which the film or its face changes"], "conditions": "MoBr4 at 10 Pa for 2 s, then SiCl4 at 100 Pa for 10 s, then H2 at 100 Pa for 10 s, each followed by 5 s in vacuum.", "method": {"slab": "The slab was cut from the crystal at rev-vdW-DF2's lattice (a = 4.891 Å), and is 6.7 Å thick, with its lowest 44% of atoms held and Si outermost. In rev-vdW-DF2 it had the lowest surface energy of 15 endings of 5 low-index faces that aren't polar, each in its smallest cell, at chemical potentials midway between those of the film's equilibria with its two neighbouring solids.", "dft": "Plane-wave PAW DFT in our DFT code. Each adsorbed fragment and each step was calculated alone on a slab about 11 to 14 Å wide. Learned potentials proposed poses and paths, and rev-vdW-DF2 gave the structures and the adsorbates' harmonic vibrations. r²SCAN+rVV10, optB88-vdW and RPBE are single points on those. optB88-vdW is close kin to rev-vdW-DF2, so their agreement shows little. RPBE has no dispersion, and can leave a molecule unbound on those structures, which acts as a false barrier to its landing, so its kinetics means little for bulky precursors.", "network": "The steps were listed by rule: the loss of each ligand, the scissions of small fragments, chosen transfers of H and of ligands, and the ways to volatile products. A step outside that list may be faster. A metal complex or silane that any of our cycles doses is taken only in the pose in which it lands, even where a step makes it on the face. Some have a form that is lower by 0.2 to about 2 eV, so such a step can be far too slow.", "rates": "Harmonic transition-state theory, on the adsorbates' own modes less a saddle's lowest, with those under 50 cm⁻¹ raised to that, and ideal gases with their full entropy. There's no tunnelling, and equivalent paths count once. Diffusion and a molecule's landing in its adsorbed state are assumed to have no barrier. An atom joins or leaves a solid, with no barrier, as a bare adatom. On a flat face a lone one usually lies well above the solid, so the last ligand may leave more easily at a real step or island. A metal atom can also do so with one of the face's O, as at a kink, and in a further run with one halogen. Either can give etching, which may or may not be real. Where DFT's layers of a compound film's own elements, or of Al or Zn, gather into islands, atoms also pass straight between those and the solids, which can speed etching as well as growth, though a step's values are a lone adatom's. Other atoms first have to leave theirs.", "simulation": "Our own mean-field rate equations, with 15 sites a nm² and nothing fitted to measurements, ran from the clean face for up to 100 cycles. Residues can go on building up for thousands, so even a growth that isn't marked as still changing may later fall, or stop. By-products never return, one with a metal, Si or B but no C or H leaves no faster than its vapour pressure in that functional allows (where it isn't also a reactant, and the calculated solids and 100 Pa of O2 can make it up; RPBE's is often many powers of ten above the others', and can give false etching), and the face keeps its structure. In a cycle, residues stay on top and block the face, and a solid that their chemical potentials favour is only noted. The precursor was also run by itself, on the steps that all its cycles on this face share, and once more with its metal's carbides, nitrides, oxides and phosphides free to grow and one atomic layer of the film within reach. Any carbon of its own can also become graphite, with no barrier, in a third such run, and in no other. In those three its own O, and its N except on a nitride, are crowded as its other fragments are. No other solid has a surface of its own, so the model can miss the growth of an oxide that ends a real window. The cycles ended sooner only where they repeated exactly, or were very slow to integrate. Any others are marked as still changing if their deposit varied by over 5% plus 0.005 atoms a nm² in the last 30, unless they swing. A swing's mean can depend on the time steps. The metal and each calculated compound of the film's two elements can grow, with no barrier to nucleation or to mixing, though a bare metal atom reaches a compound only through its pure solid, and one atomic layer of the earlier film can react in each cycle, or in the whole of a reactant's run by itself. Many windows rest on that depth. Si or B that nothing takes up stays adsorbed, so its dose limits itself by assumption. Bare foreign adatoms that are under 1e-20 a site name no solid, unless the face also holds islands of them, or bare carbon chains.", "crowding": "A fragment's binding weakens as in DFT's layers of it, or of one with the same two or more atoms other than H, and steeply beyond the densest, which a small cell can make too sharp for a large ligand. Any other, and NH3, is raised by the layer's spreading pressure times its van der Waals footprint, and if it's volatile by at most its binding. Any attraction in DFT's layers is left out, unless single atoms gather into islands. A gas with a calculated vapour pressure counts as volatile above 1e-4 Pa, a sharp switch that can itself start or stop the growth. Only this cycle's own layers lend their curves, so another cycle on this face may crowd the same fragment differently. A molecule that may lie on top of the layer takes almost no room, so one that evaporates slowly can pile up past a layer. A metal complex's saddle is raised as its reactants are, and any other by the mean of its two sides. There are no hydrogen bonds between unlike species, so NH3 and H2O are hindered too much. In 5678 of our rev-vdW-DF2 calculations of a fragment or a saddle in a layer of another, made after this rule was chosen, the mean rise was 0.52 eV, and 0.80 eV by this rule, whose mean error was 0.50 eV (77% of the rises' mean size). 40% of those layers were of O, CO, Cl or F, and 75% on pure metals. A full layer can jam, since a step's products need their whole size in it, which can give a false lack of growth. Growth can be very sensitive to those sizes: making one residue 7% smaller cut one cycle's a hundredfold, and giving fragments that differ only in H their own sizes, in place of one, moved some onsets by over 200 K, in several functionals alike. The model also assumes that H crowds only H, that bare metal atoms crowd only each other, that a co-reactant's own O, N, halogen, Si, B, Al or Zn species crowd only each other (but for O beside a halide or oxide precursor), and that all the rest crowd each other. In DFT's layers those groups do crowd each other. The assumption stands in for a real layer's defects and for reactions on top of it, so the groups' amounts can add up to more than a real face holds. One further run has a single group."}, "checks_against_measurements": ["This model missed our pass mark against published processes (70% of each outcome right, and temperatures within 50 K, better than guessing their median and 75% in order). So did an earlier version, whose cases guided its changes. It ran at its own doses, on flat faces, and is fitted to no case, but wasn't built blind to any. Growth counted, self-limited or not, at any temperature that the paper tried, unless one foreign solid stayed favoured. The figures are rev-vdW-DF2's. Its new cases are too few for a pass. Of 6 processes that grew the metal, it grew it in 3, but all of those are just old cases with one more dose. In 6 that grew an oxide or a nitride, it grew no metal, but nothing else either. For 7 precursors, its temperatures of decomposition were a mean 219 K from the published ones (42% of the absolute temperature; +162 K with its sign), or 120 K (23%; +40 K) if their carbon can become graphite, against 85 K for guessing their median. Many of the published ones are only upper bounds, and one is disputed. On the old cases, which are no test of the changes, it grew the metal in 19 of the 24 that did (RPBE in 4, and rev-vdW-DF2 in 2 if every adsorbate crowds every other), and wrongly in 3 of the 11 that didn't. It was off by 78 K (16%; +58 K) in 18 lowest reported temperatures of growth, against 47 K for guessing, and by 267 K (50%; +255 K) in 8 of decomposition, or 126 K (24%; +37 K) with graphite, against 86 K. Temperatures outside 50 to 650 °C count as those ends, and without graphite 9 of the 15 precursors didn't decompose below 650 °C. Most of the processes that grew the metal burn the ligands of Ru, Rh or Ir, and none confirms the model's growth from a chloride, or of a silicide or an aluminide.", "Against the tabulated enthalpies of 26 whole reactions of 12 precursors (halides, carbonyls and RuO₄), for each molecule of precursor, the mean absolute error was 1.57 eV (47% of the mean size) in rev-vdW-DF2, 1.59 (47%) in r²SCAN+rVV10, 1.94 (57%) in optB88-vdW and 1.76 (52%) in RPBE. Every one was too far uphill in every method, so the methods' spread doesn't show this error. VASP repeated three of them in all but RPBE, and was a further 0.05 to 0.36 eV uphill (2% to 13% of the error). In rev-vdW-DF2, 93 differences between them of over 0.3 eV (5.1 on average) were 15% off, and 95% had the right sign. So rev-vdW-DF2 missed our pass mark (0.5 eV and 15%). For 3 that burn two precursors' ligands, the mean absolute error was 5.53 eV (8.9% of the mean size) in rev-vdW-DF2, 4.46 (7.1%) in r²SCAN+rVV10, 5.67 (9.1%) in optB88-vdW and 4.88 (7.8%) in RPBE. So rev-vdW-DF2 missed our pass mark (the same).", "Against 15 barriers of small molecules on Ru, Rh, Ir and NiAl, derived from measurements (three are those of functionals that match molecular beams, one of them RPBE), the mean absolute error was 0.41 eV (46% of the mean size) in rev-vdW-DF2, 0.50 (55%) in r²SCAN+rVV10, 0.35 (39%) in optB88-vdW and 0.16 (18%) in RPBE. On average rev-vdW-DF2 put the 7 from the gas 0.56 eV (77%) too low, the 5 splittings on the surface 0.29 eV (31%) too low and the 3 recombinations 0.28 eV (22%) too high. In rev-vdW-DF2, 29 differences between them of over 0.2 eV (0.87 on average) were 58% off, and 86% had the right sign. So rev-vdW-DF2 missed our pass mark (0.2 eV and 25%, with differences under 50% off and 85% right in sign). RPBE met it. Trends between faces are barely tested. No measured case had a halogen, a precursor or a large ligand, or was on Mo or a silicide.", "Against 9 binding energies of H, O and small molecules on Ru, Rh and Ir, derived from measurements, the mean absolute error was 0.33 eV (29% of the mean size) in rev-vdW-DF2, 0.49 (43%) in r²SCAN+rVV10, 0.33 (29%) in optB88-vdW and 0.29 (25%) in RPBE. In rev-vdW-DF2, all of them were too strong. RPBE's error is mostly that of NH₃ and two alkanes, which it binds too weakly or not at all. In rev-vdW-DF2, 7 differences between them of over 0.2 eV (0.61 on average) were 25% off, and 100% had the right sign. So rev-vdW-DF2 missed our pass mark (0.2 eV and 25%, with differences under 50% off and 85% right in sign). Trends between faces are barely tested. No measured case had a halogen, a precursor or a large ligand, or was on Mo or a compound."], "this_network": {"fragments": 48, "steps": {"with a saddle": 62, "with no saddle on their lowest proposed path": 1, "with an estimated top": 3, "dropped, since a fragment of theirs falls apart by itself": 2, "left out for want of a value": 1}, "layers": 8, "left_out": ["SiBr* + H* → HBr* + Si*"]}, "how_steps_are_given": "Each functional's list is the reaction energy and the barrier (electronic, in eV), and log10 of the rate constant per second at 200, 300 and 400 °C. All are for the bare face, and count from reactants that lie apart, so crowding changes them. A rate is the constant times each reactant's coverage, and a landing's is for one site at its dose's pressure. The bonds and the prefactor are rev-vdW-DF2's, and the prefactor goes with the electronic barrier at 300 °C. The lists of fastest steps rank only scissions, chosen transfers and desorption, and not additions or most other reverse steps, which may be faster.", "cycle": {"simulation": "rev-vdW-DF2's at 250 °C", "outcome": "self-limited growth; a dose converts or removes nearly all of the main solid within reach, so the amounts may depend on that assumed depth", "its last cycle's balance for each Mo atom, to two figures, without traces but with side reactions, which an endless supply of gas can make huge": "MoBr4(g) + 0.43 SiCl4(g) + 2.5 H2(g) → 0.26 Mo3Si(s) + 0.21 Mo(s) + 0.16 SiBr4(g) + 3.3 HBr(g) + 1.7 HCl(g)", "route": "One closed route along that cycle's net flows, for one unit of Mo3Si. Others run beside it, so its net reaction needn't be the balance.", "net": {"reaction": "3 MoBr4(g) + SiCl4(g) + 8 H2(g) → Mo3Si(s) + 12 HBr(g) + 4 HCl(g)", "electronic energy, and free energy at 200, 300 and 400 °C with each gas at 1 bar, in eV": {"rev-vdW-DF2": [4.18, 1.46, 0.91, 0.39], "r²SCAN+rVV10": [5.45, 2.73, 2.18, 1.66], "optB88-vdW": [5.57, 2.85, 2.3, 1.78], "RPBE": [4.63, 1.91, 1.37, 0.85]}, "agreement": "The functionals agree on the sign at 300 °C, where they differ by up to 1.39 eV, or 82% of its mean size.", "by_other_methods": {"about": "Enthalpy at 298 K, partly from measurement. The gases and the solid's free atoms are in each method, in Gaussians, with rev-vdW-DF2's vibrations. The atoms condense by their elements' measured enthalpies of sublimation (CRC Handbook, 2000), and a compound forms from its elements in rev-vdW-DF2. It has no spin–orbit coupling, whose lowering of a heavy atom would put deposition further downhill. No rate or simulation uses it. Against the tabulated enthalpies of 12 reductions of gaseous halides and oxides by H₂, the mean absolute error was 0.46 eV (20% of the mean size) in ωB97M-V, 0.55 (23%) in ωB97M(2) and 0.35 (15%) in CCSD(T). So ωB97M-V missed our pass mark (0.5 eV and 15%). On the 26 reactions by which the slabs' methods were checked, the mean absolute error was 0.72 eV (21% of the mean size) in ωB97M-V, 0.85 (25%) in ωB97M(2) and 0.32 (9.4%) in CCSD(T). On the 3 that burn ligands, the mean absolute error was 1.68 eV (2.7% of the mean size) in ωB97M-V, 1.68 (2.7%) in ωB97M(2) and 0.32 (2.1%) in CCSD(T) (on the 1 that gave a value). No scored case had Rh or Ir.", "enthalpy_at_25_°C_eV": {"CCSD(T)": 1.11, "ωB97M-V": 0.82, "ωB97M(2)": 2.14}}}, "doses": [{"dose": "MoBr4", "sum": "3 MoBr4(g) → 3 MoBr3* + 3 Br*", "steps": [{"step": "MoBr4(g) → MoBr4*", "times": "3", "rev-vdW-DF2": [-3.6, 0.0, 3.6, 3.6, 3.5], "r²SCAN+rVV10": [-3.33, 0.0, 3.6, 3.6, 3.5], "optB88-vdW": [-3.52, 0.0, 3.6, 3.6, 3.5], "RPBE": [-1.73, 0.0, 3.6, 3.6, 3.5]}, {"step": "MoBr4* → MoBr3* + Br*, with no saddle by assumption", "times": "3", "note": "Many starts of MoBr4* fell apart as they relaxed on the learned potential PET-MAD, so the simulation lets it split and rejoin with no saddle, beside any path that has one. DFT didn't test that.", "reaction_energy_eV": {"rev-vdW-DF2": -0.58, "r²SCAN+rVV10": -0.58, "optB88-vdW": -0.52, "RPBE": -0.5}}]}, {"dose": "SiCl4", "sum": "SiCl4(g) + 3 Br* → SiBr3* + 4 Cl*", "steps": [{"step": "SiCl4(g) → SiCl4*", "rev-vdW-DF2": [-0.43, 0.0, 4.8, 4.8, 4.7], "r²SCAN+rVV10": [-0.47, 0.0, 4.8, 4.8, 4.7], "optB88-vdW": [-0.54, 0.0, 4.8, 4.8, 4.7], "RPBE": [0.3, 0.3, -1.7, -0.9, -0.3]}, {"step": "SiCl4* → SiCl3* + Cl*", "note": "Its top is the highest of several saddles.", "rev-vdW-DF2": [-1.21, 0.26, 9.4, 9.9, 10.2], "r²SCAN+rVV10": [-1.04, 0.35, 8.4, 9.1, 9.5], "optB88-vdW": [-1.14, 0.33, 8.7, 9.3, 9.7], "RPBE": [-0.78, 0.62, 5.5, 6.7, 7.5], "bonds_at_the_saddle": "Si–Cl 2.14 Å", "log10_prefactor": 12.2}, {"step": "SiCl3* → SiCl2* + Cl*", "rev-vdW-DF2": [0.09, 0.33, 9.5, 10.1, 10.6], "r²SCAN+rVV10": [0.09, 0.42, 8.7, 9.4, 10.0], "optB88-vdW": [0.14, 0.35, 9.3, 10.0, 10.4], "RPBE": [0.15, 0.45, 8.3, 9.2, 9.7], "bonds_at_the_saddle": "Si–Cl 3.01 Å", "log10_prefactor": 13.1}, {"step": "SiCl2* + Br* → SiBrCl2*", "rev-vdW-DF2": [-0.02, 0.17, 10.8, 11.1, 11.3], "r²SCAN+rVV10": [-0.01, 0.23, 10.2, 10.6, 10.9], "optB88-vdW": [-0.07, 0.16, 10.9, 11.2, 11.4], "RPBE": [-0.09, 0.23, 10.2, 10.6, 10.9], "bonds_at_the_saddle": "Si–Br 3.02 Å", "log10_prefactor": 12.6}, {"step": "SiBrCl2* → SiBrCl* + Cl*", "rev-vdW-DF2": [0.09, 0.33, 9.5, 10.1, 10.5], "r²SCAN+rVV10": [0.1, 0.41, 8.6, 9.4, 9.9], "optB88-vdW": [0.15, 0.35, 9.3, 9.9, 10.4], "RPBE": [0.16, 0.44, 8.3, 9.1, 9.7], "bonds_at_the_saddle": "Cl–Si 3.09 Å", "log10_prefactor": 13.0}, {"step": "SiBrCl* + Br* → SiBr2Cl*", "rev-vdW-DF2": [-0.03, 0.17, 10.8, 11.1, 11.3], "r²SCAN+rVV10": [0.0, 0.23, 10.1, 10.6, 10.9], "optB88-vdW": [-0.06, 0.16, 10.9, 11.2, 11.4], "RPBE": [0.0, 0.24, 10.1, 10.5, 10.8], "bonds_at_the_saddle": "Si–Br 3.11 Å", "log10_prefactor": 12.6}, {"step": "SiBr2Cl* → SiBr2* + Cl*", "rev-vdW-DF2": [0.18, 0.42, 8.2, 9.0, 9.6], "r²SCAN+rVV10": [0.15, 0.49, 7.5, 8.4, 9.1], "optB88-vdW": [0.2, 0.42, 8.3, 9.1, 9.6], "RPBE": [0.14, 0.44, 8.1, 8.9, 9.5], "bonds_at_the_saddle": "Cl–Si 3.07 Å", "log10_prefactor": 12.7}, {"step": "SiBr2* + Br* → SiBr3*", "rev-vdW-DF2": [-0.01, 0.18, 10.7, 11.1, 11.3], "r²SCAN+rVV10": [0.02, 0.25, 10.0, 10.5, 10.8], "optB88-vdW": [-0.04, 0.16, 10.9, 11.2, 11.4], "RPBE": [0.02, 0.25, 10.0, 10.5, 10.8], "bonds_at_the_saddle": "Si–Br 3.12 Å", "log10_prefactor": 12.6}]}, {"dose": "H2", "sum": "3 MoBr3* + SiBr3* + 8 H2(g) + 4 Cl* → Mo3Si(s) + 12 HBr(g) + 4 HCl(g)", "steps": [{"step": "SiBr3* → SiBr2* + Br*", "rev-vdW-DF2": [0.01, 0.19, 10.7, 11.0, 11.3], "r²SCAN+rVV10": [-0.02, 0.22, 10.3, 10.8, 11.1], "optB88-vdW": [0.04, 0.2, 10.6, 11.0, 11.2], "RPBE": [-0.02, 0.22, 10.4, 10.8, 11.1], "bonds_at_the_saddle": "Si–Br 3.12 Å", "log10_prefactor": 12.7}, {"step": "MoBr3* → MoBr2* + Br*", "times": "3", "rev-vdW-DF2": [0.01, 0.18, 10.6, 10.9, 11.1], "r²SCAN+rVV10": [0.03, 0.22, 10.1, 10.5, 10.8], "optB88-vdW": [0.02, 0.16, 10.8, 11.1, 11.3], "RPBE": [-0.09, 0.12, 11.2, 11.4, 11.6], "bonds_at_the_saddle": "Mo–Br 4.12 Å", "log10_prefactor": 12.5}, {"step": "MoBr2* → MoBr* + Br*", "times": "3", "rev-vdW-DF2": [0.3, 0.4, 8.6, 9.3, 9.9], "r²SCAN+rVV10": [0.32, 0.45, 8.0, 8.9, 9.4], "optB88-vdW": [0.3, 0.37, 8.8, 9.5, 10.0], "RPBE": [0.06, 0.22, 10.4, 10.9, 11.2], "bonds_at_the_saddle": "Mo–Br 3.88 Å", "log10_prefactor": 12.8}, {"step": "SiBr2* → SiBr* + Br*", "rev-vdW-DF2": [-0.09, 0.26, 10.3, 10.7, 11.1], "r²SCAN+rVV10": [-0.12, 0.33, 9.5, 10.1, 10.6], "optB88-vdW": [-0.05, 0.26, 10.2, 10.7, 11.1], "RPBE": [-0.13, 0.29, 9.9, 10.5, 10.8], "bonds_at_the_saddle": "Br–Si 2.94 Å", "log10_prefactor": 13.0}, {"step": "H2(g) → H2*", "times": "8", "rev-vdW-DF2": [-0.38, 0.0, 5.8, 5.7, 5.7], "r²SCAN+rVV10": [-0.45, 0.0, 5.8, 5.7, 5.7], "optB88-vdW": [-0.32, 0.0, 5.8, 5.7, 5.7], "RPBE": [-0.16, 0.0, 4.8, 4.7, 4.7]}, {"step": "SiBr* → Br* + Si*", "rev-vdW-DF2": [-0.27, 0.19, 10.6, 10.9, 11.2], "r²SCAN+rVV10": [-0.21, 0.3, 9.4, 10.0, 10.4], "optB88-vdW": [-0.2, 0.22, 10.3, 10.7, 11.0], "RPBE": [0.01, 0.42, 8.2, 8.9, 9.5], "bonds_at_the_saddle": "Si–Br 2.46 Å", "log10_prefactor": 12.6}, {"step": "MoBr* → Mo* + Br*", "times": "3", "rev-vdW-DF2": [0.85, 0.85, 3.4, 5.0, 6.1], "r²SCAN+rVV10": [0.94, 0.96, 2.2, 4.0, 5.3], "optB88-vdW": [0.87, 0.87, 3.2, 4.9, 6.0], "RPBE": [1.0, 1.03, 1.5, 3.4, 4.8], "bonds_at_the_saddle": "Mo–Br 4.01 Å", "log10_prefactor": 12.5}, {"step": "H2* → 2 H*", "times": "8", "rev-vdW-DF2": [0.2, 0.24, 10.7, 11.1, 11.3], "r²SCAN+rVV10": [0.16, 0.26, 11.1, 11.4, 11.6], "optB88-vdW": [0.27, 0.27, 9.9, 10.4, 10.7], "RPBE": [0.3, 0.3, 9.7, 10.2, 10.6], "bonds_at_the_saddle": "H–H 1.39 Å", "log10_prefactor": 13.2}, {"step": "Br* + H* → HBr*", "times": "12", "rev-vdW-DF2": [0.98, 1.0, 3.0, 4.8, 6.0], "r²SCAN+rVV10": [1.03, 1.08, 2.1, 4.0, 5.4], "optB88-vdW": [0.95, 0.98, 3.2, 5.0, 6.2], "RPBE": [0.87, 0.95, 3.5, 5.2, 6.4], "bonds_at_the_saddle": "Br–H 1.58 Å", "log10_prefactor": 13.5}, {"step": "HBr* → HBr(g)", "times": "12", "rev-vdW-DF2": [0.37, 0.37, 11.2, 11.7, 12.1], "r²SCAN+rVV10": [0.39, 0.39, 10.9, 11.5, 11.9], "optB88-vdW": [0.38, 0.38, 11.1, 11.6, 12.0], "RPBE": [-0.09, 0.0, 13.0, 13.1, 13.1], "log10_prefactor": 15.0}, {"step": "Cl* + H* → HCl*", "times": "4", "rev-vdW-DF2": [0.87, 0.92, 4.7, 6.5, 7.7], "r²SCAN+rVV10": [0.9, 0.96, 4.3, 6.1, 7.4], "optB88-vdW": [0.83, 0.88, 5.1, 6.8, 8.0], "RPBE": [0.72, 0.74, 6.5, 8.0, 9.1], "bonds_at_the_saddle": "Cl–H 1.33 Å", "log10_prefactor": 14.6}, {"step": "HCl* → HCl(g)", "times": "4", "rev-vdW-DF2": [0.29, 0.29, 11.6, 12.0, 12.2], "r²SCAN+rVV10": [0.32, 0.32, 11.2, 11.7, 12.0], "optB88-vdW": [0.3, 0.3, 11.5, 11.9, 12.2], "RPBE": [-0.12, 0.0, 13.0, 13.1, 13.1], "log10_prefactor": 14.5}, {"step": "Mo* → Mo(s)", "times": "3", "reaction_energy_eV": {"rev-vdW-DF2": -1.19, "r²SCAN+rVV10": -1.27, "optB88-vdW": -1.19, "RPBE": -1.09}}, {"step": "3 Mo(s) + Si* → Mo3Si(s)", "reaction_energy_eV": {"rev-vdW-DF2": -0.87, "r²SCAN+rVV10": -1.03, "optB88-vdW": -0.8, "RPBE": -0.95}}]}]}, "competing_reactions": {"fastest_steps_of_each_reactant_and_ligand": {"MoBr4*": [{"step": "MoBr4* → MoBr3* + Br*, with no saddle by assumption", "values": "as above"}, {"step": "MoBr4* → MoBr3* + Br*", "rev-vdW-DF2": [-0.58, 0.17, 11.0, 11.3, 11.6], "r²SCAN+rVV10": [-0.58, 0.17, 11.0, 11.3, 11.5], "optB88-vdW": [-0.52, 0.23, 10.4, 10.8, 11.1], "RPBE": [-0.5, 0.31, 9.5, 10.0, 10.4], "bonds_at_the_saddle": "Mo–Br 2.91 Å", "log10_prefactor": 12.8}, {"step": "MoBr4* + Si* → MoBr3* + SiBr*", "rev-vdW-DF2": [-0.31, 0.48, 7.5, 8.5, 9.1], "r²SCAN+rVV10": [-0.37, 0.53, 7.1, 8.1, 8.8], "optB88-vdW": [-0.32, 0.45, 7.9, 8.8, 9.4], "RPBE": [-0.51, 0.42, 8.2, 9.0, 9.6], "bonds_at_the_saddle": "Mo–Br 3.81 Å, Br–Si 2.80 Å", "log10_prefactor": 12.7}, {"step": "MoBr4* → MoBr4(g)", "rev-vdW-DF2": [3.6, 3.6, -18.9, -12.4, -7.8], "r²SCAN+rVV10": [3.33, 3.33, -16.0, -10.0, -5.8], "optB88-vdW": [3.52, 3.52, -18.0, -11.7, -7.2], "RPBE": [1.73, 1.73, 1.1, 4.1, 6.2], "log10_prefactor": 19.3}], "SiCl4*": [{"step": "SiCl4* → SiCl4(g)", "rev-vdW-DF2": [0.43, 0.43, 11.7, 12.3, 12.7], "r²SCAN+rVV10": [0.47, 0.47, 11.3, 11.9, 12.4], "optB88-vdW": [0.54, 0.54, 10.6, 11.3, 11.9], "RPBE": [-0.3, 0.0, 13.0, 13.1, 13.1], "log10_prefactor": 16.1}, {"step": "SiCl4* → SiCl3* + Cl*", "values": "as above"}], "H2*": [{"step": "H2* → H2(g)", "rev-vdW-DF2": [0.38, 0.38, 11.6, 12.2, 12.5], "r²SCAN+rVV10": [0.45, 0.45, 10.9, 11.5, 12.0], "optB88-vdW": [0.32, 0.32, 12.2, 12.6, 12.9], "RPBE": [0.16, 0.16, 13.0, 13.1, 13.1], "log10_prefactor": 15.5}, {"step": "H2* → 2 H*", "values": "as above"}, {"step": "H2* + Br* → HBr* + H*", "rev-vdW-DF2": [1.18, 1.18, 1.1, 3.3, 4.9], "r²SCAN+rVV10": [1.19, 1.23, 0.7, 2.9, 4.5], "optB88-vdW": [1.22, 1.22, 0.6, 2.9, 4.6], "RPBE": [1.17, 1.17, 1.2, 3.4, 4.9], "bonds_at_the_saddle": "H–H 4.16 Å, H–Br 1.45 Å", "log10_prefactor": 13.7}]}, "the_precursor_alone": {"about": "One dose and purge of the precursor on the clean face at 400 °C, in rev-vdW-DF2's simulation.", "gases_given_off_less_taken_up_per_nm2": {"MoBr4(g)": -6.1, "SiBr4(g)": 3.8, "Br2(g)": 1.0, "MoBr3(g)": 0.0093, "Br(g)": 0.0078}, "left_on_each_nm2": {"Br*": 3.0, "MoBr3*": 1.3, "MoBr2*": 0.17}, "doubt": "For its gases to leave at 400 °C, the model's crowding has to weaken their binding: Br2's by at least 1.2 eV. On a real face they may stay, or react in another way.", "one_of_its_routes": "MoBr4(g) → MoBr3* + Br*", "steps": [{"step": "MoBr4(g) → MoBr4*", "values": "as above"}, {"step": "MoBr4* → MoBr3* + Br*, with no saddle by assumption", "values": "as above"}]}, "by_thermodynamics": {"about": "Each reactant's most favourable overall reaction by itself or with the film, whatever its rate, among the calculated solids and this network's gases, by rev-vdW-DF2's free energy at 300 °C.", "MoBr4": {"reaction": "1/5 Mo3Si(s) + MoBr4(g) → 8/5 MoBr2(s) + 1/5 SiBr4(g)", "electronic energy, and free energy at 200, 300 and 400 °C with each gas at 1 bar, in eV": {"rev-vdW-DF2": [-2.24, -1.24, -1.04, -0.85], "r²SCAN+rVV10": [-2.16, -1.15, -0.96, -0.76], "optB88-vdW": [-2.36, -1.35, -1.16, -0.96], "RPBE": [-0.94, 0.06, 0.26, 0.45]}, "agreement": "The functionals disagree on the sign at 300 °C, where they differ by up to 1.42 eV, or 166% of its mean size."}, "SiCl4": "none", "H2": "none"}, "decomposition_in_the_gas": {"method": "Single points in Gaussian bases in our DFT code, on PBE0-D3(BJ) structures, for the single steps that a search with the learned potential OrbMol-v2 found likeliest. Saddles have transition-state theory's rates, and bonds that break without one a ceiling, from rejoining at every collision. The rates are for 10 Pa of the vapour in 100 Pa of N2, and are forward ones alone, so less is lost where the products rejoin. Surfaces, chains and routes of several steps aren't counted, and can be far faster. Against 5 measured rates of silanes' and aluminium alkyls' eliminations at high pressure, the rates were off by a mean factor of 18.1 in ωB97M-V, 19.8 in PBE0-D3(BJ) and 86.0 in r²SCAN-D4. As free-energy barriers, in ωB97M-V, 8 differences between them of over 0.2 eV (0.68 on average) were 29% off, and 100% had the right sign. So ωB97M-V missed our pass mark (tenfold, with differences under 50% off and 85% right in sign). No transition metal's rate was checked, nor the slowing at low pressure. These rates aren't in the simulation.", "MoBr4": {"fastest_at_400_°C": "MoBr4 → MoBr3 + Br", "log10 of a ceiling on the calculated channels' forward rate per second at 200, 300 and 400 °C": {"ωB97M-V": [-12.1, -7.7, -4.7], "PBE0-D3(BJ)": [-14.4, -9.6, -6.3], "r²SCAN-D4": [-16.7, -11.4, -7.8], "ωB97M(2)": [-14.8, -9.8, -6.5], "CCSD(T)": [-13.7, -9.0, -5.8]}}, "SiCl4": {"fastest_at_400_°C": "SiCl4 → SiCl3 + Cl", "log10 of a ceiling on the calculated channels' forward rate per second at 200, 300 and 400 °C": {"ωB97M-V": [-33.7, -25.2, -19.3], "PBE0-D3(BJ)": [-31.8, -23.6, -18.0], "r²SCAN-D4": [-31.6, -23.5, -17.9], "ωB97M(2)": [-33.3, -24.9, -19.1], "CCSD(T)": [-32.7, -24.4, -18.6]}}, "H2": {"fastest_at_400_°C": "H2 → 2 H", "log10 of a ceiling on the calculated channels' forward rate per second at 200, 300 and 400 °C": {"ωB97M-V": [-39.8, -31.6, -25.8], "PBE0-D3(BJ)": [-38.0, -30.1, -24.5], "r²SCAN-D4": [-39.4, -31.3, -25.6], "ωB97M(2)": [-39.8, -31.6, -25.8], "CCSD(T)": [-40.2, -31.9, -26.1]}}}}, "simulated_growth": {"about": "Simulated every 25 °C. Growth is the metal's atoms a nm² in the last cycle, and counts from 0.15. It's unlimited, as in chemical vapour deposition, if it's over 30 or if a dose of the precursor by itself still deposits over a quarter as much after 200 to 1,900 s of it, on the shared steps, which lack any traps or routes that this cycle's add. That deposit may then still be changing, by tenfold or more. What one reactant deposits otherwise is named at about that share, and etching is a net loss of the metal. Such rates assume an endless supply of gas. Self-limited growth needn't be saturated, since the cycle may clear the residues that stop a reactant by itself. A window is where growth is self-limited, the metal's share of the deposit is within 9 at.% of the film's, the precursor doesn't go on depositing with its residues, and no foreign solid is named. One is named only if it's favoured at the end of every dose (in unlimited growth, of the precursor's), among the elements and the incomplete set of compounds, nearly all binary, that were calculated. The face also has to hold over one atom a nm² of each of its foreign elements, even if only in whole ligands, so a solid may be favoured within a window too. Of several, the one that gains most for each of its atoms is named, though another may be more stable. All four functionals put every checked deposition from a halide, a carbonyl or RuO4 too far uphill, by about half of its enthalpy's mean size, so a lack of growth, or etching, may be false even where they agree.", "doubt": "Any metal from the precursor by itself grows at this compound face's rates, though it would soon cover the face, so such growth may be false. MoBr3 leaves as fast as its vapour pressure in the model allows at 400 °C in r²SCAN+rVV10. That rate is an upper bound, and the pressure can be several powers of ten off, so any etching, onset or end of growth there is unsure. Up to 400 °C the film is etched as MoBr3 in only some functionals (400 °C in RPBE), so that may be their error. At 400 °C that gas's vapour pressure is about 1e-4 Pa in rev-vdW-DF2, 1e-5 Pa in r²SCAN+rVV10, 1e-4 Pa in optB88-vdW and 1e8 Pa in RPBE. In rev-vdW-DF2 at 200 to 300 °C a dose converts or removes nearly all of the main solid in the one layer within reach, so with a deeper reach it might go on. Whether rev-vdW-DF2 has a window rests on which adsorbates are assumed to crowd each other.", "rev-vdW-DF2": {"outcomes": {"50 °C": "no growth of Mo3Si, with solid MoBr2 favoured", "75 to 150 °C": "no growth of Mo3Si", "175 °C": "self-limited growth, off the film's composition", "200 to 275 °C": "self-limited growth; a dose converts or removes nearly all of the main solid within reach, so the amounts may depend on that assumed depth", "300 °C": "self-limited growth, off the film's composition; a dose converts or removes nearly all of the main solid within reach, so the amounts may depend on that assumed depth", "325 to 400 °C": "self-limited growth, off the film's composition", "425 to 475 °C": "unlimited growth, off the film's composition, with solid MoBr2 favoured", "500 to 650 °C": "unlimited growth, off the film's composition"}, "°C": [100, 150, 200, 250, 300, 350, 400], "Mo in a cycle": [0, 0.13, 1.9, 2.4, 3.3, 3.5, 3.8], "Si in a cycle": [0, 0.022, 0.39, 0.63, 0.59, 0.4, 0.42], "Mo from the precursor alone": [0.0095, 0, 0.0078, 0, 0.013, 0.091, 0.5], "at_150_°C_where_the_cycles_give_no_growth": {"left_on_each_nm2": {"SiBr3*": 2.8, "MoBr3*": 2.6, "Br*": 0.26, "Cl*": 0.1}, "most_limiting_step": "Br* + H* → HBr*, in the dose and purge of H2. Its barrier on the bare face is 1.00 eV. Made ten times faster both ways, it raises the growth a few cycles later from 0.13 to 0.56, the most of 10 tried that pile up no residue. Over the last 20 of 200 more cycles the mean growth is 0.55 with that haste, and 0.13 without."}}, "r²SCAN+rVV10": {"outcomes": {"50 to 175 °C": "no growth of Mo3Si", "300 °C": "self-limited growth; a dose converts or removes nearly all of the main solid within reach, so the amounts may depend on that assumed depth", "325 °C": "self-limited growth, off the film's composition; a dose converts or removes nearly all of the main solid within reach, so the amounts may depend on that assumed depth", "350 to 400 °C": "self-limited growth, off the film's composition", "425 to 450 °C": "self-limited growth, off the film's composition; a dose converts or removes nearly all of the main solid within reach, so the amounts may depend on that assumed depth", "475 to 550 °C": "self-limited growth; a dose converts or removes nearly all of the main solid within reach, so the amounts may depend on that assumed depth", "575 to 650 °C": "etching; a dose converts or removes nearly all of the main solid within reach, so the amounts may depend on that assumed depth"}, "°C": [100, 150, 200, 250, 300, 350, 400], "Mo in a cycle": [0, 0.015, 0.36, 2.0, 2.8, 3.3, 3.2], "Si in a cycle": [0, 0.005, 0.14, 0.78, 0.83, 0.4, 0.41], "Mo from the precursor alone": [0, 0, 0, 0.0055, 0, 0, -0.011], "at_175_°C_where_the_cycles_give_no_growth": {"left_on_each_nm2": {"SiBr3*": 2.9, "MoBr3*": 2.5, "Br*": 0.4, "MoBr2*": 0.093}, "most_limiting_step": "Br* + H* → HBr*, in the dose and purge of H2. Its barrier on the bare face is 1.08 eV. Made ten times faster both ways, it raises the growth a few cycles later from 0.074 to 0.45, the most of 8 tried that pile up no residue. Over the last 20 of 200 more cycles the mean growth is 0.45 with that haste, and 0.074 without."}}, "optB88-vdW": {"outcomes": {"50 to 125 °C": "no growth of Mo3Si, with solid MoBr2 favoured", "150 °C": "no growth of Mo3Si", "175 to 200 °C": "self-limited growth, off the film's composition", "225 °C": "self-limited growth, off the film's composition; a dose converts or removes nearly all of the main solid within reach, so the amounts may depend on that assumed depth", "250 to 275 °C": "self-limited growth; a dose converts or removes nearly all of the main solid within reach, so the amounts may depend on that assumed depth", "300 °C": "self-limited growth, off the film's composition; a dose converts or removes nearly all of the main solid within reach, so the amounts may depend on that assumed depth", "325 to 450 °C": "self-limited growth, off the film's composition", "475 to 525 °C": "unlimited growth, off the film's composition, with solid MoBr2 favoured", "550 °C": "unlimited growth, off the film's composition", "575 °C": "no growth of Mo3Si", "600 °C": "etching", "625 to 650 °C": "unlimited growth, off the film's composition"}, "°C": [100, 150, 200, 250, 300, 350, 400], "Mo in a cycle": [0.0054, 0.037, 0.55, 2.2, 3.2, 3.4, 3.2], "Si in a cycle": [0, 0, 0.037, 0.51, 0.51, 0.38, 0.34], "Mo from the precursor alone": [0.013, 0.0063, 0.0054, 0, 0, 0.011, 0.073], "at_150_°C_where_the_cycles_give_no_growth": {"left_on_each_nm2": {"SiBr3*": 3.0, "MoBr3*": 2.5, "Br*": 0.41}, "most_limiting_step": "Br* + H* → HBr*, in the dose and purge of H2. Its barrier on the bare face is 0.98 eV. Made ten times faster both ways, it raises the growth a few cycles later from 0.037 to 0.15, the most of 11 tried that pile up no residue. Over the last 20 of 200 more cycles the mean growth is 0.15 with that haste, and 0.036 without."}}, "RPBE": {"outcomes": {"50 to 200 °C": "no growth of Mo3Si", "225 to 350 °C": "self-limited growth, off the film's composition", "375 °C": "no growth of Mo3Si", "400 to 450 °C": "etching", "475 to 650 °C": "etching; a dose converts or removes nearly all of the main solid within reach, so the amounts may depend on that assumed depth"}, "°C": [100, 150, 200, 250, 300, 350, 400], "Mo in a cycle": [0, 0.013, 0.092, 0.58, 0.79, 0.37, -0.64], "Si in a cycle": [0, 0, 0, 0, 0, 0, -0.21], "Mo from the precursor alone": [0.028, 0, 0, 0, -0.038, "etches all within reach", "etches all within reach"], "at_200_°C_where_the_cycles_give_no_growth": {"left_on_each_nm2": {"Br*": 4.5, "MoBr*": 0.47, "MoBr2*": 0.26}, "most_limiting_step": "Br* + H* → HBr*, in the dose and purge of H2. Its barrier on the bare face is 0.95 eV. Made ten times faster both ways, it raises the growth a few cycles later from 0.092 to 0.43, the most of 4 tried that pile up no residue. Over the last 20 of 200 more cycles the mean growth is 0.43 with that haste, and 0.092 without."}}, "rev-vdW-DF2, if every adsorbate crowds every other": {"50 to 100 °C": "no growth of Mo3Si, with solid MoBr2 favoured", "125 to 175 °C": "no growth of Mo3Si", "200 to 400 °C": "self-limited growth, off the film's composition", "425 to 475 °C": "unlimited growth, off the film's composition, with solid MoBr2 favoured", "500 to 650 °C": "unlimited growth, off the film's composition"}, "rev-vdW-DF2, if a metal atom can join or leave the film with one halogen, as at a kink": {"50 to 75 °C": "no growth of Mo3Si, with solid MoBr2 favoured", "100 to 125 °C": "no growth of Mo3Si", "150 to 175 °C": "self-limited growth, off the film's composition", "200 to 275 °C": "self-limited growth; a dose converts or removes nearly all of the main solid within reach, so the amounts may depend on that assumed depth", "300 °C": "self-limited growth, off the film's composition; a dose converts or removes nearly all of the main solid within reach, so the amounts may depend on that assumed depth", "325 to 400 °C": "self-limited growth, off the film's composition", "425 to 475 °C": "unlimited growth, off the film's composition, with solid MoBr2 favoured", "500 to 650 °C": "unlimited growth, off the film's composition"}}, "one_simulated_cycle": {"about": "Cycle 45 of rev-vdW-DF2's simulation at 250 °C, on each nm². Only the largest amounts are given.", "doses": [{"dose": "MoBr4", "gases_given_off_less_taken_up": {"MoBr4(g)": -3.5, "SiBr4(g)": 0.21}, "left_after_its_purge": {"SiBr3*": 2.9, "MoBr3*": 2.2, "Br*": 1.1}, "change_in_solids": {"Mo(s)": 11, "Mo3Si(s)": -3.1}}, {"dose": "SiCl4", "gases_given_off_less_taken_up": {"MoBr4(g)": 1.1, "SiCl4(g)": -1.0, "SiBr4(g)": 0.18, "SiBr3Cl(g)": 0.019}, "left_after_its_purge": {"Cl*": 3.7, "MoBr3*": 2.3, "SiBr3*": 1.1, "Br*": 1.1, "MoCl2*": 0.073, "MoCl3*": 0.072}, "change_in_solids": {"Mo(s)": -9.1, "Mo3Si(s)": 2.6}}, {"dose": "H2", "gases_given_off_less_taken_up": {"HBr(g)": 8.0, "H2(g)": -6.0, "HCl(g)": 4.1}, "left_after_its_purge": {"Br*": 3.1, "MoBr2*": 0.094}, "change_in_solids": {"Mo3Si(s)": 1.1, "Mo(s)": -1.0}}]}, "simulated_window_up_to_400_°C": {"rev-vdW-DF2": "200 to 275 °C", "r²SCAN+rVV10": "200 to 300 °C", "optB88-vdW": "250 to 275 °C", "RPBE": "none", "agreement": "The functionals disagree on whether there is one.", "rev-vdW-DF2, if every adsorbate crowds every other": "none", "rev-vdW-DF2, if the steps whose tops weren't found have no barrier": "200 to 275 °C", "rev-vdW-DF2, if a metal atom can join or leave the film with one halogen, as at a kink": "200 to 275 °C", "caveat": "Within rev-vdW-DF2's window, a long dose of the precursor by itself favours solid MoBr2. It might go on decomposing on that solid, which the model can't show, so a real window may end far lower.", "solids_within_a_cycle": "At 250 °C rev-vdW-DF2 favours solid MoBr2 after MoBr4, by 0.14 eV an atom; and MoBr2 after SiCl4, by 0.05 eV an atom. The model keeps such atoms on top, for another dose to remove, so a real film may be less pure, or that solid.", "self-limited growth, without the window's other conditions": {"rev-vdW-DF2": "175 to 400 °C", "r²SCAN+rVV10": "200 to 400 °C", "optB88-vdW": "175 to 400 °C", "RPBE": "225 to 350 °C"}}}